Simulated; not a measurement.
{"formula": "BaCuPuSe3", "space_group": "Cmcm", "property": "magnetic ground state among collinear orders", "method": {"name": "r²SCAN+rVV10", "program": "dft", "known_error": "On compounds of Ce, Yb and the actinides in our tests, it told rightly whether a magnet has a net moment or is an antiferromagnet in 29 of 41, and gave moments to 30 of 43 that have no magnetic order."}, "notes": ["The moments are spins alone, and a site's is that within a sphere whose radius is about 0.4 of its atom's shortest bond.", "A label such as Se1 counts that element's sites, in the structure's order.", "The values with spin–orbit coupling rest on a further run, with no atom moved and the spins started along c. All the others leave it out. A small change in an actinide's spin doesn't show that the coupling matters little.", "A partly filled 5f shell has several states in r²SCAN, and a calculation can end in one that is up to 0.1 eV per atom above the lowest, with another gap and another ranking of the magnetic orders.", "The moments on plutonium are the spins alone, without the orbital moment, which opposes the spin and is usually as large or larger. The real moments on plutonium, and their order, may be quite different, or they may vanish. With five 5f electrons plutonium's real moment is about 1 μB at most, and with six it is zero, so a larger spin here doesn't mean a larger real moment.", "r²SCAN puts the filled 5f levels of plutonium too high and the empty ones too low, so the real gap may be much wider than r²SCAN's."], "caution": "Some of these results are doubtful; see the notes after them.", "structure": {"cell": {"a": 4.2, "b": 13.925, "c": 10.793}, "sites": [["Ba", "4c", 0, 0.2541, 0.25], ["Cu", "4c", 0, 0.5334, 0.25], ["Pu", "4a", 0, 0, 0], ["Se", "4c", 0, 0.9312, 0.25], ["Se", "8f", 0, 0.3636, 0.5664]], "relaxed_in": "r²SCAN+rVV10", "starting_structure": "a calculated one from the Alexandria database"}, "values": {"magnetic_order": "antiferromagnetic", "kind_of_order_is_decided_in_this_method": false, "net_moment_μB_per_formula_unit": 0.0, "site_moments_μB": {"Cu": [0.03, -0.03], "Pu": [4.8, -4.8], "Se1": [0.04, -0.04], "Se2": [0.04, -0.04]}, "with_spin_orbit": {"sizes_of_spin_moments_μB": {"Pu": 4.62}}, "without_it_on_the_same_k_points": {"sizes_of_spin_moments_μB": {"Pu": 4.8}}, "list_of_orders_from_another_structure_or_filling": null}, "ground_state": {"method": "r²SCAN+rVV10", "program": "dft", "energy_above_hull_meV_per_atom": 0}, "notes_on_the_results": {"notes": ["The magnetic order is undecided, since the lowest states are too close to rank with confidence. One of them has a net moment of 5.0 μB per formula unit, and the values are for another. Spins are parallel out to 6.84 Å, and opposed in all of the Pu–Pu pairs at 7.27 Å and in none at 8.40 Å. The spins form alternating (010) layers, 7.0 Å apart. The pairs that Se bridges at over 140° are Pu–Se–Pu at 5.40 Å (141°), all parallel.", "No state is clearly lower than this one, of those found from nine collinear starts. The comparison of the orders puts this state 0.1 meV per Pu above parallel spins. That is within these runs' error.", "Parallel spins gain 48 meV per Pu in a state that another run of the search reached, and that their final run lacks. The comparison of the orders is with that run, which has 56% of this state's k-points. Such a coarse mesh can put its energy several meV per magnetic atom off. So the difference isn't counted as a coupling of the spins, and parallel ones may lie lower still. Much of that gain may come from another filling of the f orbitals.", "The ground state's band edges weren't searched for again with spin–orbit coupling, so its gap with that may be too wide."]}}